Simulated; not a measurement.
{"title": "The residual resistivity of NiAl (CsCl type) with Zn on sites of Al, 11.8 for each 100 of all its sites, which is 24% of its Al sites", "composition, at.%": {"Ni": 50.0, "Al": 38.2, "Zn": 11.8}, "the perfect crystal": "NiAl (CsCl type), Pm-3m (221)", "series": ["The residual resistivity of NiAl (CsCl type) with Zn on sites of Al", "The residual resistivity of NiAl (CsCl type) with defects, about 12 for each 100 of all the crystal's sites", "The residual resistivity of aluminides with Zn on sites of Al, about 12 for each 100 of all the crystal's sites"], "method": "The Kubo–Greenwood formula, summed by our own script on the levels and velocities of plane-wave PAW DFT in VASP 6.6.1, in r²SCAN, PBEsol and LDA, all on structures that PBEsol relaxed at 400 eV on 2×2×2 k-points. Each method has one self-consistent run on each cell, on 8 other inequivalent k-points, at 400 eV, with a Gaussian smearing of 0.1 eV and the PBE PAW datasets Al, Ni and Zn. These cells have no spin, since PBEsol, begun with parallel moments, had kept none over 0.15 μB by the end of its relaxation, though its iterations can lose weak ones. A periodic cell conducts perfectly by itself, so each one's conductivity, as a mean over directions, was summed with an added scattering rate η of 0.1 to 0.5 eV (a Lorentzian's half width), and fitted to 1/(ρ + aη) + cη. The result is the cells' mean ρ, and the extrapolation is our own. The atoms are at rest, so it leaves out phonons, as well as grain boundaries, surfaces, spin–orbit coupling and localisation beyond the cell.", "structures found by": "Three supercells of different shapes each had 106 Ni and 106 Al sites. In each, 25 random Al atoms were replaced by Zn. Each cell was shaken and relaxed on the learned potential PET-MAD, and PBEsol then relaxed its atoms and its cell. The disorder is frozen in, and wasn't annealed. We didn't calculate whether the crystal would hold so much, or would hold it in this form, so a real film may instead have other defects, clusters or a second phase.", "our tests": "We compared about 680 of our results with about 3 defects for each 100 sites, in PBEsol, with the dilute limit by another method and program, which they needn't match exactly. In hosts with ample carriers, about 530 defects with no spin gave a median of 0.99 times that limit, with four fifths between 0.78 and 1.22 times, and all between 0.3 and 2.5. Another 70 weak scatterers, whose limit is under 5 µΩ·cm, gave 0.8 to 2.3 times, and 34 that were run with spin 0.2 to 1.9. In semimetals and other hosts with few carriers, 46 gave 0.1 to 3.3 times. That leaves out the cases that we call unresolved and ten whose guests lay in another place, and no larger amount was compared. The functionals share these errors, so their spread is no bound on them.", "lab check": "This method narrowly passed its lab check on crystals. r²SCAN (or PBEsol, for three with moments) was off by a factor of 1.32 on average, where our limit for passing is 1.35, against the measured residual resistivities of 21 crystals with 2 to 26% of vacancies or solutes. It gave 0.6 to 1.3 times the measured value, but 3.5 times for one nitride whose perfect crystal is unstable. It put in the right order all ten pairs that differ only in amount, and whose measured values differ by over 20%. None had interstitials or exchanged atoms, and none was of NiAl, TiN, Ru, Mo, Rh or Ir.", "doubts": ["Some of these results are doubtful; see the notes after them."], "results": {"r²SCAN": {"the same for the perfect crystal, which should give zero, µΩ·cm": 0.3, "states at the Fermi level, per eV and atom": 0.47, "the perfect crystal's states there": 0.38}, "PBEsol": {"the same for the perfect crystal, which should give zero, µΩ·cm": 0.3, "states at the Fermi level, per eV and atom": 0.48, "the perfect crystal's states there": 0.39}}, "the methods' range, as % of their mean": 9, "the resistivity over the number of defects for each 100 of all the sites, µΩ·cm": {"r²SCAN": 0.3, "PBEsol": 0.28}, "each element's rough share of the states at the Fermi level within the atoms' spheres, in r²SCAN, %": {"Ni": 90, "Al": 6, "Zn": 4}, "the relaxed cells, in PBEsol": {"density, g/cm³": 6.75, "the perfect crystal's density, g/cm³": 6.1, "swelling over the perfect crystal with as many sites, % by volume (unsure by 0.5 points or more)": -0.1, "the largest principal strain of any cell against the perfect crystal, at equal volumes, % (unsure by up to 2 points)": 0.2, "rms move of the atoms from their sites, Å": 0.02, "shortest and typical distance from an atom of the first element to the nearest of the second, Å": {"Zn–Zn": [2.82, 2.84], "Zn–Al": [2.82, 2.84], "Zn–Ni": [2.46, 2.48], "Al–Al": [2.84, 2.85], "Al–Ni": [2.44, 2.45], "Ni–Ni": [2.78, 2.82]}}, "the first cell": {"vectors, Å": [[0.006, -11.407, 5.709], [2.869, -5.71, -11.428], [14.306, 2.844, 2.853]], "atoms, Å": [["Al", 4.29, -9.97, -7.13], ["Al", 4.31, -15.69, -4.29], ["Al", 4.29, -12.82, -4.27], ["Al", 4.3, -10.0, -1.45], ["Al", 4.29, -9.98, 1.42], ["Al", 4.31, -10.0, 4.28], ["Al", 4.3, -7.14, -4.31], ["Al", 4.3, -7.12, -1.43], ["Al", 4.29, -7.14, 1.42], ["Al", 4.29, -7.13, 4.28], ["Al", 4.28, -4.28, -7.13], ["Al", 4.29, -4.29, 1.4], ["Al", 7.18, -9.99, -7.15], ["Al", 4.31, -12.85, 1.42], ["Al", 4.3, -1.43, 1.41], ["Al", 7.16, -15.69, -4.29], ["Al", 7.18, -12.84, -4.29], ["Al", 7.14, -12.84, -1.42], ["Al", 7.15, -9.97, -4.29], ["Al", 7.18, -9.98, -1.43], ["Al", 7.16, -10.0, 1.44], ["Al", 7.15, -7.13, -7.13], ["Al", 7.16, -7.14, -1.45], ["Al", 7.15, -7.14, 1.42], ["Al", 7.15, -7.14, 4.29], ["Al", 7.16, -4.28, -7.13], ["Al", 7.14, -4.29, -1.44], ["Al", 7.16, -4.27, 1.44], ["Al", 7.14, -1.41, -1.43], ["Al", 10.02, -7.15, -7.17], ["Al", 7.16, -9.98, 7.12], ["Al", 10.02, -12.83, -1.44], ["Al", 10.04, -10.01, -4.29], ["Al", 10.03, -10.0, 1.41], ["Al", 10.01, -9.98, 4.27], ["Al", 10.01, -7.13, -4.29], ["Al", 10.02, -7.15, -1.43], ["Al", 10.02, -7.14, 1.42], ["Al", 10.02, -7.13, 4.27], ["Al", 12.87, -12.83, -4.29], ["Al", 10.02, -4.29, -7.15], ["Al", 10.01, -4.27, -4.29], ["Al", 10.02, -4.29, -1.43], ["Al", 10.02, -4.29, 1.42], ["Al", 10.0, -4.29, 4.29], ["Al", 10.02, -1.44, -1.45], ["Al", 10.02, -1.43, 1.42], ["Al", 12.89, -7.14, -7.15], ["Al", 10.04, 1.43, 1.43], ["Al", 12.89, -12.85, -1.43], ["Al", 12.88, -9.99, -1.45], ["Al", 12.89, -9.99, 1.42], ["Al", 12.88, -9.98, 4.3], ["Al", 12.89, -7.15, -4.29], ["Al", 12.88, -7.14, -1.44], ["Al", 12.88, -7.14, 1.43], ["Al", 12.88, -7.14, 4.27], ["Al", 12.88, -7.14, 7.14], ["Al", 12.88, -4.29, -7.14], ["Al", 12.87, -4.3, -4.29], ["Al", 12.89, -4.29, -1.43], ["Al", 12.88, -4.27, 1.42], ["Al", 12.88, -4.27, 4.29], ["Al", 12.88, -1.44, -4.29], ["Al", 12.89, -1.44, -1.42], ["Al", 15.74, -4.3, -7.16], ["Al", 15.75, -12.83, -1.41], ["Al", 15.76, -10.01, 1.41], ["Al", 1.44, -12.85, 1.42], ["Al", 15.76, -7.14, -1.45], ["Al", 1.44, -9.98, -1.43], ["Al", 1.44, -9.98, 1.42], ["Al", 1.44, -9.98, 4.28], ["Al", 15.76, -4.29, -4.28], ["Al", 1.44, -7.14, -1.45], ["Al", 1.44, -7.14, 1.42], ["Al", 4.29, -12.84, -7.15], ["Al", 1.44, -4.28, -1.44], ["Al", 1.42, -4.28, 1.43], ["Al", 1.43, -1.42, -1.43], ["Al", 4.3, -7.13, -9.98], ["Ni", 0.04, -5.71, 2.85], ["Ni", 2.88, -17.1, -5.7], ["Ni", 2.89, -14.28, -5.72], ["Ni", 2.89, -14.28, -2.87], ["Ni", 2.89, -11.41, -5.72], ["Ni", 2.85, -11.4, -2.85], ["Ni", 2.86, -11.4, 0.01], ["Ni", 2.86, -11.4, 2.84], ["Ni", 2.87, -8.55, -8.58], ["Ni", 2.87, -8.56, -5.72], ["Ni", 2.87, -8.56, -2.84], ["Ni", 2.87, -8.56, -0.01], ["Ni", 2.87, -8.56, 2.86], ["Ni", 2.86, -5.71, -8.59], ["Ni", 2.88, -5.72, -5.72], ["Ni", 2.87, -5.73, -2.85], ["Ni", 2.85, -5.72, 0.0], ["Ni", 2.86, -5.7, 2.85], ["Ni", 2.87, -2.84, -5.71], ["Ni", 2.84, -2.84, -2.86], ["Ni", 2.83, -2.86, 0.02], ["Ni", 2.85, 0.01, 0.02], ["Ni", 5.73, -14.26, -5.72], ["Ni", 5.74, -14.27, -2.87], ["Ni", 5.74, -11.42, -5.73], ["Ni", 5.77, -11.41, -2.86], ["Ni", 5.73, -11.39, 0.0], ["Ni", 5.71, -11.41, 2.84], ["Ni", 5.75, -8.58, -8.59], ["Ni", 5.75, -8.57, -5.73], ["Ni", 5.73, -8.56, -2.84], ["Ni", 5.73, -8.57, -0.01], ["Ni", 5.71, -8.55, 2.84], ["Ni", 5.7, -8.56, 5.71], ["Ni", 5.75, -5.69, -8.58], ["Ni", 5.72, -5.7, -5.73], ["Ni", 5.72, -5.73, -2.85], ["Ni", 5.74, -5.71, 0.0], ["Ni", 5.71, -5.72, 2.83], ["Ni", 5.72, -2.87, -5.73], ["Ni", 5.74, -2.84, -2.85], ["Ni", 5.74, -2.87, 0.0], ["Ni", 5.69, -2.85, 2.85], ["Ni", 5.71, 0.01, 0.01], ["Ni", 8.58, -14.28, -2.85], ["Ni", 8.57, -11.41, -5.72], ["Ni", 8.57, -11.41, -2.86], ["Ni", 8.58, -11.41, -0.01], ["Ni", 8.6, -11.4, 2.86], ["Ni", 8.59, -8.57, -5.72], ["Ni", 8.6, -8.57, -2.87], ["Ni", 8.57, -8.55, 0.01], ["Ni", 8.6, -8.55, 2.84], ["Ni", 8.62, -8.56, 5.71], ["Ni", 8.58, -5.7, -8.56], ["Ni", 8.62, -5.71, -5.75], ["Ni", 8.62, -5.71, -2.84], ["Ni", 8.58, -5.71, 0.0], ["Ni", 8.6, -5.72, 2.84], ["Ni", 8.6, -2.86, -5.75], ["Ni", 8.59, -2.87, -2.82], ["Ni", 8.59, -2.87, -0.02], ["Ni", 8.62, -2.85, 2.85], ["Ni", 8.61, 0.0, -0.01], ["Ni", 11.46, -14.28, -2.86], ["Ni", 11.46, -11.43, -5.73], ["Ni", 11.46, -11.43, -2.85], ["Ni", 11.48, -11.42, -0.01], ["Ni", 11.47, -11.4, 2.86], ["Ni", 11.45, -8.54, -5.72], ["Ni", 11.45, -8.55, -2.87], ["Ni", 11.47, -8.55, 0.01], ["Ni", 11.45, -8.57, 2.85], ["Ni", 11.44, -8.54, 5.7], ["Ni", 11.47, -5.7, -8.57], ["Ni", 11.44, -5.72, -5.72], ["Ni", 11.45, -5.72, -2.87], ["Ni", 11.45, -5.71, 0.0], ["Ni", 11.45, -5.7, 2.86], ["Ni", 11.46, -5.73, 5.69], ["Ni", 11.45, -2.87, -5.73], ["Ni", 11.47, -2.87, -2.85], ["Ni", 11.44, -2.87, -0.01], ["Ni", 11.42, -2.88, 2.86], ["Ni", 11.42, -0.01, -0.03], ["Ni", 11.41, 0.01, 2.86], ["Ni", 14.32, -14.25, -2.85], ["Ni", 14.31, -11.46, -2.85], ["Ni", 14.29, -11.42, 0.0], ["Ni", 14.29, -11.39, 2.85], ["Ni", 14.29, -8.57, -5.74], ["Ni", 14.3, -8.54, -2.84], ["Ni", 14.31, -8.56, 0.0], ["Ni", 14.32, -8.57, 2.85], ["Ni", 14.32, -8.55, 5.7], ["Ni", 14.3, -5.69, -5.72], ["Ni", 14.3, -5.72, -2.87], ["Ni", 14.3, -5.73, 0.0], ["Ni", 14.31, -5.71, 2.85], ["Ni", 14.32, -5.72, 5.7], ["Ni", 14.31, -2.88, -5.72], ["Ni", 14.28, -2.88, -2.88], ["Ni", 14.3, -2.87, 0.01], ["Ni", 14.33, -2.88, 2.85], ["Ni", 14.33, 0.0, -0.01], ["Ni", 14.34, 0.0, 2.86], ["Zn", 4.3, -12.83, -1.43], ["Zn", 4.31, -9.98, -4.29], ["Zn", 4.31, -7.14, -7.16], ["Zn", 4.29, -4.28, -4.27], ["Zn", 4.29, -4.27, -1.44], ["Zn", 4.29, -1.44, -1.42], ["Zn", 7.16, -9.98, 4.28], ["Zn", 7.16, -7.12, -4.29], ["Zn", 10.02, -12.85, -4.29], ["Zn", 7.16, -4.29, -4.29], ["Zn", 7.15, -4.28, 4.27], ["Zn", 7.18, -12.85, 1.42], ["Zn", 7.16, -1.43, 1.43], ["Zn", 10.03, -9.99, -1.43], ["Zn", 10.01, -1.44, -4.28], ["Zn", 12.89, -10.0, -4.29], ["Zn", 15.73, -9.99, -4.28], ["Zn", 12.87, -1.42, 1.44], ["Zn", 12.88, -1.43, 4.27], ["Zn", 12.88, 1.41, 1.43], ["Zn", 15.74, -10.0, -1.45], ["Zn", 15.74, -7.15, -4.31], ["Zn", 15.74, -4.28, -1.43], ["Zn", 15.74, -1.44, -4.27], ["Zn", 1.44, -4.3, -4.3]]}, "notes_on_the_results": {"doubts": ["The perfect crystal should give zero, but gives 0.32 µΩ·cm in PBEsol and 0.29 µΩ·cm in LDA, as the fit can take low transitions between a crystal's own bands for scattering. This value may be too high by about as much."]}, "run_times": ["relaxations with the learned potential PET-MAD, and not DFT, 4 runs (212 atoms): 26 to 32 s each on 4 vCPUs (AMD EPYC).", "PBEsol test for moments, in VASP, 4 runs (212 atoms): 1,815 to 2,628 s each on 32 vCPUs (AMD EPYC, Intel Xeon).", "PBEsol relaxation, in VASP, 4 runs (212 atoms): 535 to 921 s each on 32 vCPUs (AMD EPYC, Intel Xeon).", "r²SCAN single point with optical matrix elements, in VASP, 6 runs (212 atoms): 2,941 to 4,261 s each on 32 vCPUs (AMD EPYC, Intel Xeon).", "PBEsol single point with optical matrix elements, in VASP, 6 runs (212 atoms): 1,692 to 5,038 s each on 32 vCPUs (AMD EPYC, Intel Xeon).", "LDA single point with optical matrix elements, in VASP, 6 runs (212 atoms): 1,559 to 3,003 s each on 32 vCPUs (AMD EPYC)."]}